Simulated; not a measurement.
{"formula": "C15H16N5O3", "space_group": "P-1", "property": "magnetic ground state among collinear orders", "method": {"name": "r²SCAN+rVV10", "program": "dft", "known_error": "On insulators without a U in our tests, it told rightly whether a magnet has a net moment or is an antiferromagnet in 124 of 135, missed measured ordered moments by 0.4 μB on average, and gave an order to 9 of 22 that really have none. Its competing phases and elements may have used any of our builds. Put on one zero, their energies agreed within 0.13 meV per atom in nine of ten, but about one magnetic run in fifty ended in another state."}, "notes": ["The moments are spins alone, and a site's is that within a sphere whose radius is about 0.4 of its atom's shortest bond.", "A label such as C12 counts that element's sites, in the structure's order."], "caution": "Some of these results are doubtful; see the notes after them.", "structure": {"cell": {"a": 6.508, "b": 10.251, "c": 10.575, "alpha": 85.89, "beta": 81.06, "gamma": 86.27}, "sites": [["C", "2i", 0.0076, 0.0691, 0.1071], ["C", "2i", 0.0506, 0.1234, 0.4459], ["C", "2i", 0.1462, 0.921, 0.5578], ["C", "2i", 0.1791, 0.9833, 0.9086], ["C", "2i", 0.1851, 0.0524, 0.0167], ["C", "2i", 0.1963, 0.0449, 0.5038], ["C", "2i", 0.1863, 0.443, 0.8623], ["C", "2i", 0.1892, 0.5687, 0.8042], ["C", "2i", 0.2092, 0.3379, 0.7845], ["C", "2i", 0.2333, 0.3625, 0.6525], ["C", "2i", 0.2326, 0.492, 0.6022], ["C", "2i", 0.2575, 0.5217, 0.4619], ["C", "2i", 0.2543, 0.8065, 0.2461], ["C", "2i", 0.2995, 0.573, 0.2056], ["C", "2i", 0.3472, 0.3365, 0.1822], ["H", "2i", 0.0156, 0.1197, 0.1927], ["H", "2i", 0.0889, 0.2206, 0.4058], ["H", "2i", 0.1187, 0.8544, 0.3015], ["H", "2i", 0.1697, 0.4298, 0.9656], ["H", "2i", 0.1759, 0.6532, 0.862], ["H", "2i", 0.2085, 0.238, 0.8259], ["H", "2i", 0.199, 0.306, 0.1609], ["H", "2i", 0.2526, 0.2839, 0.5882], ["H", "2i", 0.2561, 0.7521, 0.6264], ["H", "2i", 0.2386, 0.811, 0.1452], ["H", "2i", 0.3312, 0.0905, 0.0308], ["H", "2i", 0.3505, 0.0789, 0.5048], ["H", "2i", 0.3304, 0.9231, 0.7492], ["H", "2i", 0.3937, 0.8551, 0.2584], ["H", "2i", 0.4201, 0.2566, 0.2357], ["H", "2i", 0.4469, 0.3637, 0.093], ["O", "2i", 0.2922, 0.8469, 0.6154], ["O", "2i", 0.3143, 0.595, 0.0897], ["O", "2i", 0.3564, 0.9709, 0.8221], ["N", "2i", 0.2109, 0.5936, 0.6773], ["N", "2i", 0.2499, 0.647, 0.4207], ["N", "2i", 0.2865, 0.4186, 0.3903], ["N", "2i", 0.2692, 0.6698, 0.2921], ["N", "2i", 0.3122, 0.4476, 0.2624]], "relaxed_in": "r²SCAN+rVV10", "starting_structure": "a measured one from the Crystallography Open Database"}, "values": {"magnetic_order": "antiferromagnetic", "kind_of_order_is_decided_in_this_method": true, "net_moment_μB_per_formula_unit": 0.0, "site_moments_μB": {"C12": [0.04, -0.04], "N2": [0.15, -0.15], "N3": [0.16, -0.16], "N4": [0.12, -0.12], "N5": [0.12, -0.12]}, "list_of_orders": [{"order": "spins opposed in all of the N2–N3 pairs at 3.84 Å, all at 3.91 Å, none at 7.90 Å and none of the N3–N3 pairs at 8.35 Å", "energy_meV_per_magnetic_atom": -3.6}, {"order": "the ground state's order (spins opposed in all of the N2–N3 pairs at 3.84 Å, all at 3.91 Å, none at 7.90 Å and all of the N3–N3 pairs at 8.35 Å)", "energy_meV_per_magnetic_atom": -3.6}, {"order": "spins opposed in all of the N2–N3 pairs at 3.84 Å, all at 3.91 Å, all at 7.90 Å and none of the N3–N3 pairs at 8.35 Å", "energy_meV_per_magnetic_atom": -3.6}, {"order": "parallel spins", "energy_meV_per_magnetic_atom": 0}]}, "ground_state": {"method": "r²SCAN+rVV10", "program": "dft", "energy_above_hull_meV_per_atom": 259}, "notes_on_the_results": {"notes": ["By their coarse meshes of k-points, the list's energies can be several meV off.", "Its volume ends 8% smaller than in the measured structure from which it began. The calculation leaves out thermal and zero-point expansion.", "Spins are parallel out to 2.71 Å, and opposed in all of the N2–N3 pairs at 3.82 Å and in all at 3.87 Å. The spins form alternating (100) layers, 2.8 to 3.6 Å apart.", "This is the lowest state found from 33 collinear starts. The list's distances and energies, per magnetic atom, are from rougher runs with fewer k-points, on the structure relaxed from parallel spins. With the two compared states relaxed and with the full k-points, this state lies 3.8 meV per magnetic atom below parallel spins. The list leaves out further states, from −3.6 up. The atoms that count as magnetic here are 4/5 of the N.", "Where a spin is spread over several atoms, as here, the gap in r²SCAN+rVV10 was typically about half of HSE06's in our tests."]}}